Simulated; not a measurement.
{"formula": "Sc3PbC", "space_group": "Pm-3m", "property": "shifts of the vibrations at Γ with pressure", "method": {"name": "harmonic modes at Γ, from force constants by perturbation theory in r²SCAN, in cells with 2% less and more volume, with the shape and atoms relaxed", "program": "The DFT code, with our own scripts for the modes and their slopes", "known_error": "In our only test on a metal, Sb, the slope was nearly twice the measured one, while in 14 insulators without moments, half of 62 measured slopes, all under 10 cm⁻¹ per GPa, were met within 0.4."}, "notes": ["A Grüneisen parameter is −d ln ν/d ln V, and a slope is that times the frequency over the bulk modulus, both at zero pressure and 0 K.", "In our tests, two codes' Grüneisen parameters differed by up to 0.15 for lines above 170 cm⁻¹, and mostly by up to 0.4 for those from 90 to 150, and none under 90 was compared. For a line near 90 cm⁻¹ that pressure softens fast, they were −5.9 and −4.4.", "In our tests on 20 non-magnetic metals in r²SCAN, 1.5 times the k-points along each axis changed the highest line's Grüneisen parameter by 3% or less in 18, and by 10 and 14% in the other two.", "The k-points can move a metal's low modes far: in our tests a denser mesh raised one by half in one metal, and made a large imaginary one real in another.", "The vibrations are calculated without spin–orbit coupling, which can shift them with such heavy atoms."], "caution": "Some of these results are doubtful; see the notes after them.", "values": {"highest_mode_slope_cm-1_per_GPa": 8.3, "highest_mode_gruneisen_parameter": 1.76, "least_gruneisen_parameter_of_modes_from_50_cm-1": 1.08, "modes": [{"frequency_cm-1": 125, "symmetry": "T1u", "allowed_in": "infrared", "gruneisen_parameter": 1.9, "slope_cm-1_per_GPa": 2.2, "kinetic_energy_and_motion": "Sc 55%, Pb 41%"}, {"frequency_cm-1": 218, "symmetry": "T2u", "allowed_in": "neither Raman nor infrared", "gruneisen_parameter": 1.11, "slope_cm-1_per_GPa": 2.3, "kinetic_energy_and_motion": "Sc 100%"}, {"frequency_cm-1": 274, "symmetry": "T1u", "allowed_in": "infrared", "gruneisen_parameter": 1.08, "slope_cm-1_per_GPa": 2.9, "kinetic_energy_and_motion": "Sc 95%"}, {"frequency_cm-1": 491, "symmetry": "T1u", "allowed_in": "infrared", "gruneisen_parameter": 1.76, "slope_cm-1_per_GPa": 8.3, "kinetic_energy_and_motion": "C 88%; stretches Sc–C"}], "bulk_modulus_GPa": 104}, "structure": {"cell": {"a": 4.546}, "sites": [["Sc", "3c", 0, 0.5, 0.5], ["Pb", "1a", 0, 0, 0], ["C", "1b", 0.5, 0.5, 0.5]], "relaxed_in": "r²SCAN", "starting_structure": "a calculated one from the Materials Project"}, "ground_state": {"method": "r²SCAN", "program": "dft", "energy_above_hull_meV_per_atom": 0, "magnetic_order": "none"}, "notes_on_the_results": {"notes": ["If it's really a metal, free electrons largely hide the infrared lines.", "A separate calculation of its harmonic spectrum, by frozen waves, found no imaginary mode at its own wavevectors."]}, "run_times": {"this_property": ["r²SCAN relaxation in a fixed cell, 3 runs (5 atoms, 11×11×11 k-mesh, 1 step): 12 to 13 s each on 4 vCPUs (Intel Xeon), summing to 38 s.", "r²SCAN DFPT Γ-point phonons with their ground state, 3 runs (5 atoms, 11×11×11 k-mesh): 2.8 to 3.0 min each on 16 vCPUs (Intel Xeon), summing to 8.8 min.", "Together these used 2.4 vCPU-hours."]}}